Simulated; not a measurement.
{"formula": "C6H18Cl4P2Si", "space_group": "P2_1/c", "property": "band gap under pressure", "method": {"name": "r²SCAN+rVV10, from cells of slightly less and more volume with the shape and atoms relaxed, at 0 K", "program": "dft", "known_error": "In our tests of r²SCAN on nine mostly stiff crystals without moments, the gap's dE/d ln V was on average 1.0 eV from the measured one and its dE/dP 7 meV per GPa, though a soft crystal's error per GPa can be many times that."}, "notes": ["Its molecules, chains or layers are only weakly bound to one another, so the modulus, and any slope per GPa, is rough.", "The remaining notes are on the crystal's structure and ground state.", "In a crystal of molecules, the gap in r²SCAN+rVV10 was typically 35 to 45% narrower than by G₀W₀ in our tests."], "structure": {"cell": {"a": 6.467, "b": 8.185, "c": 12.97, "beta": 101.86}, "sites": [["Si", "2a", 0, 0, 0], ["C", "4e", -0.0018, 0.1367, 0.635], ["C", "4e", 0.3328, 0.1476, 0.2284], ["C", "4e", 0.3573, 0.1766, 0.5379], ["P", "4e", 0.1791, 0.2125, 0.1029], ["H", "4e", 0.0756, 0.6839, 0.8028], ["H", "4e", 0.0864, 0.0259, 0.6625], ["H", "4e", 0.1222, 0.6109, 0.935], ["H", "4e", 0.2302, 0.0786, 0.2695], ["H", "4e", 0.2728, 0.1417, 0.4594], ["H", "4e", 0.3943, 0.2546, 0.275], ["H", "4e", 0.4124, 0.0672, 0.5837], ["H", "4e", 0.4624, 0.0702, 0.216], ["H", "4e", 0.4903, 0.2541, 0.5303], ["Cl", "4e", 0.1845, 0.6928, 0.6039], ["Cl", "4e", 0.2344, 0.5036, 0.3961]], "relaxed_in": "r²SCAN+rVV10", "starting_structure": "a measured one from the Crystallography Open Database"}, "values": {"gap_slope_with_pressure_meV_per_GPa": 104, "gap_slope_with_log_volume_eV": -1.24, "least_direct_gap_slope_with_log_volume_eV": -1.35, "hydrostatic_bulk_modulus_GPa": 12.0}, "ground_state": {"method": "r²SCAN+rVV10", "program": "dft", "energy_above_hull_meV_per_atom": 3, "band_gap_eV": 4.73, "magnetic_order": "none"}, "notes_on_the_results": {"notes": ["With 2% less and more volume (steps of 0.02 in ln V), and the shape and atoms relaxed, the pressure changes by +0.26 and −0.22 GPa, which is a bulk modulus of 12.0 GPa. Each 1% of volume changes a by 0.38%, b by 0.36% and c by 0.25%, and the angles too.", "The r²SCAN+rVV10 gap changes by +24 meV when squeezed and by −25 meV when stretched, so dE/d ln V is −1.24 eV and dE/dP is 103.5 meV per GPa.", "The least direct gap changes by +28 meV when squeezed and by −26 meV when stretched, so its dE/d ln V is −1.35 eV and its dE/dP is 113.0 meV per GPa."]}, "run_times": {"this_property": ["r²SCAN+rVV10 relaxation in a fixed cell, 9 runs (62 atoms, 75 k-points): from 32 s (1 step) to 1.7 min (6 steps) on 16 vCPUs (Intel Xeon), summing to 8.7 min.", "r²SCAN+rVV10 single point with band energies, 3 runs (62 atoms, 16 k-points, bands at 39 k-points): 20 to 28 s each on 16 vCPUs (Intel Xeon), summing to 70 s.", "Together these used 2.6 vCPU-hours."]}}